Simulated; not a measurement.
{"formula": "LuCoC2", "space_group": "Amm2", "property": "relaxed structure and ground state", "method": {"name": "PBE0", "program": "dft", "in_general": "The crystal is relaxed with density functional theory in a plane-wave PAW code, using PBE0, a hybrid functional with a quarter of exact exchange, with spin. DFT starts from a learned potential's guess (PET-MAD or PET-OMat) where that lies near the starting structure, and from the starting structure too where the guess goes far. A few collinear magnetic orders are tried wherever a moment survives, and the relaxation keeps the starting symmetry unless such an order lowers it. All this is at 0 K, for perfectly ordered crystals, without zero-point energy, spin–orbit coupling, a Hubbard U or long-range dispersion forces. Here r²SCAN relaxes each crystal first and searches its magnetic orders. PBE0 then relaxes it again on a coarser k-mesh, and its energy is corrected to the usual mesh by the change that r²SCAN shows between the two. In HSE06, where we tested it, that leaves an error of about 2 meV per atom in an insulator, and up to 20 in a metal. Where both functionals give a crystal no moments and a gap of over 0.15 eV, and r²SCAN shows that the coarser mesh displaces its structure, that is corrected in the same way.", "caveats": ["The hcp Co that was compared keeps the crystal's symmetry. In our tests in HSE06, a state of its d orbitals with lower symmetry lay up to 0.11 eV per atom below that, though still above fcc Co."]}, "notes": ["PBE0 began from r²SCAN's result, and ran on a coarser k-mesh. Its energy is corrected to the usual mesh by the change that r²SCAN shows between the two, which in a metal leaves it uncertain by 5 to 20 meV per atom.", "The hcp Co that was compared keeps the crystal's symmetry. In our tests in HSE06, a state of its d orbitals with lower symmetry lay up to 0.11 eV per atom below that, though still above fcc Co."], "values": {"volume_Å3_per_atom": 11.29, "density_g_per_cm3": 9.48, "formation_energy_eV_per_atom": -0.191, "band_gap_eV": 0.0, "magnetic_order": "none"}, "structure": {"cell": {"a": 3.418, "b": 4.417, "c": 5.982}, "sites": [["Lu", "2a", 0, 0, 0], ["Co", "2b", 0.5, 0, 0.3841], ["C", "4e", 0.5, 0.1545, 0.686]], "relaxed_in": "PBE0", "starting_structure": "a calculated one from the Materials Project", "before_relaxation": {"space_group": "Amm2", "cell": {"a": 3.413, "b": 4.445, "c": 5.909}, "sites": [["Lu", "2a", 0, 0, 0], ["Co", "2b", 0.5, 0, 0.3832], ["C", "4e", 0.5, 0.1548, 0.6931]]}}, "notes_on_the_results": {"notes": ["Relaxed LuCoC₂: space group Amm2, 4 atoms in the primitive cell, 11.29 Å³ per atom, 9.48 g/cm³", "Neighbours: Lu has 8 C (4 at 2.55 and 4 at 2.63 Å) and 6 Co (2 at 2.86 and 4 at 2.88 Å). Co has 4 C at 1.93 Å and 6 Lu (2 at 2.86 and 4 at 2.88 Å). C has 1 C at 1.36 Å, 2 Co at 1.93 Å and 4 Lu (2 at 2.55 and 2 at 2.63 Å). The shortest Lu–Lu distance is 3.42 Å and Co–Co 3.42 Å.", "Formation energy: −0.191 eV per atom, from hcp Lu (space group P6_3/mmc, ferromagnetic in the lowest state that our search found in PBE0, unlike the real metal), ferromagnetic fcc Co (space group Fm-3m; PBE0 puts this form 130 meV per atom lower than hcp Co) and graphite (space group P6_3/mmc).", "Magnetism: no moments. No lower state with moments came from a search in r²SCAN, or from a start with high spins in PBE0.", "r²SCAN had relaxed the crystal to 11.27 Å³ per atom.", "Band gap (PBE0): none, so it is a metal."]}, "run_times": {"this_calculation": ["r²SCAN single point, 13 runs: from 6 s (4 atoms, 192 k-points, spin-polarised) to 95 s (4 atoms, 4,500 k-points) on 4 vCPUs, summing to 3.9 min.", "r²SCAN relaxation (4 atoms, 900 k-points, 5 steps): 14 s on 4 vCPUs (AMD EPYC).", "r²SCAN relaxation (4 atoms, 4,500 k-points, 5 steps): 13 s on 16 vCPUs (AMD EPYC).", "PBE0 single point, 3 runs (4 atoms, 9×9×9 k-mesh): from 1.7 min to 4.5 min (spin-polarised) on 16 vCPUs (AMD EPYC), summing to 9.8 min.", "PBE0 relaxation (4 atoms, 9×9×9 k-mesh, 7 steps): 5.9 min on 16 vCPUs (AMD EPYC).", "Together these used 4.5 vCPU-hours."]}}